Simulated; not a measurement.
{"formula": "CsRb2CdH5", "space_group": "I4/mcm", "property": "point defect", "of": {"defect": "Cd vacancy"}, "method": {"name": "r²SCAN supercell at one k-point, searched from several starting structures in PBEsol, corrected for its size, and set against HSE06's band edges", "program": "VASP 6.6.1, with our DFT code for the band edges and the permittivity, and pydefect 0.10.1 for the correction"}, "notes": ["Charges from +2 to −2 were calculated, in a supercell of 72 atoms whose images lie 11.4 Å apart. There, at one mean-value k-point, away from Γ, VASP relaxed 23 defect structures with PBEsol, and then, with r²SCAN, the best at each charge that the defect held. A relaxation stops, often at its first step in the second functional, once it is predicted to gain under 4 meV more in the first or 8 meV in the second, and that gain is counted. One that runs out of steps may have up to 50 meV left. The size correction (after Kumagai and Oba) uses a static permittivity of 7.4 to 8.1 by axis.", "The remaining notes are on the crystal's structure and ground state.", "The gap in r²SCAN is typically 20 to 30% too narrow, by our tests."], "caution": "Some of these results are doubtful; see the notes after them.", "values": {"host_band_gap_eV": 3.79, "stable_charges": [2, 0, -2], "transition_levels": [{"charges": "+2/0", "above_valence_band_eV": 1.61, "below_conduction_band_eV": 2.18}, {"charges": "0/-2", "above_valence_band_eV": 2.96, "below_conduction_band_eV": 0.82}], "formation_energy_with_fermi_level_at_valence_band_top_eV": {"+2": -1.84, "+1": -0.1, "0": 1.38, "-2": 7.31}, "formation_energy_with_fermi_level_in_mid_gap_eV": 1.38, "growth_for_these_energies": {"chemical_potentials_from_elements_at_0_K_eV": {"Cd": -0.09}, "in_equilibrium_with": ["solid Cs₃CdH₅ from the Materials Project", "solid Rb₃Cd₁₆ (structure by analogy)", "solid RbH from the Materials Project"]}, "capture_of_a_carrier": {"charge_before": 2, "captures": "electron", "zero_phonon_line_eV": 2.05, "relaxation_energy_eV": 0.85, "mean_phonon_energy_meV": 135, "huang_rhys_factor": null, "classical_barrier_to_nonradiative_capture_eV": 0.42, "emission_peak_if_radiative_eV": 1.2, "emission_width_at_300_K_eV": 0.8}}, "structure": {"cell": {"a": 8.079, "c": 12.334}, "sites": [["Cs", "4a", 0, 0, 0.25], ["Rb", "8h", 0.1804, 0.6804, 0], ["Cd", "4b", 0, 0.5, 0.25], ["H", "4c", 0, 0, 0], ["H", "16l", 0.1269, 0.6269, 0.3413]], "relaxed_in": "r²SCAN", "starting_structure": "a calculated one from the Alexandria database"}, "ground_state": {"method": "r²SCAN", "program": "our DFT code", "energy_above_hull_meV_per_atom": 0, "magnetic_order": "none"}, "notes_on_the_results": {"notes": ["Aligned by the mean electrostatic potential, HSE06's valence-band top lies 0.46 eV below r²SCAN's, and its conduction-band bottom 0.16 eV above r²SCAN's, whose gap is 3.16 eV with the supercell's settings. Unless it is said below, a deep level stays put while those edges move, so its depth changes by that edge's shift.", "The level (+2/0) takes more than one electron at once (negative U), and there the charge +1 lies 0.13 eV higher. The level (0/−2) takes more than one electron at once (negative U), and there the charge −1 lies 0.64 eV higher with its hole self-trapped (and its self-interaction taken out).", "At a charge of −2, its 4 nearest H (at first 1.84 Å away) move about 0.45 Å outwards. At a charge of 0, one H atom nearby moves 2.8 Å, into the empty site, and then has 1 H at 0.80 Å. At a charge of +2, one H atom nearby moves 2.4 Å, into the empty site, and then has 1 H at 0.76 Å, while one other H atom moves 1.2 Å, and 4 atoms have between them formed 2 H–H bonds of 0.76 Å.", "By these energies the crystal can't form from H₂ at 1000 K and 1 bar (−0.71 eV for H), so the growth that needs the least of that gas is taken, whether or not it is the best.", "At a charge of +2 the defect can capture an electron from the conduction-band bottom, which frees 2.05 eV. The atoms then move, by 5.3 amu^½ Å in mass-weighted distance, and give 0.85 eV to phonons, so the emission peaks at 1.20 eV. Of that relaxation, 0.38 eV is the correction for the cell's size, mostly for the ions' polarisation beyond it. The motion and its forces are only those within the cell. By the forces that set off that motion, the phonons' mean energy is 135 meV, and so the Huang–Rhys factor is 6.3. That makes the band 0.80 eV wide at half its height in the cold, and 0.80 eV at 300 K. The two states' parabolas cross 0.42 eV up, which is the classical barrier to capture without light. Any error in HSE06's gap passes into these energies. This capture is at the level (+2/+1), 1.74 eV above the valence-band top and 2.05 eV below the conduction-band bottom. That isn't among the levels above, since the state at a charge of +1 misses being stable by 0.13 eV where it comes nearest. In that state, with one unpaired electron and 68% of the atoms' spin on four Rb, two H and one Cs, one H atom nearby moves 2.8 Å, into the empty site, and then has 1 H at 0.79 Å, while one other H atom moves 2.4 Å, and 4 atoms have between them formed 2 H–H bonds of 0.79 Å. Stiff modes rule the phonons' mean energy, and far softer ones the atoms' motion, so that Huang–Rhys factor can't be trusted. In our tests in GaN, this method's emission peaks were 0.15 to 0.9 eV too low.", "At a charge of 0 or above, the vacancy's holes can bond the anions around it in many ways. So further starting structures brought those anions together, or moved one towards the empty site. The most promising new structures, if any, were also relaxed in r²SCAN, and count where it finds them clearly lower. A still lower one isn't ruled out. At a charge of −1 the hole is trapped on the sites of two H that were 3.80 Å apart and have joined into H₂, and its level is taken to move with the valence-band top. The orbital beside those two H is unlike the valence band's, so a better functional would move the two differently, and the energy is less certain than usual. Zero-point motion, which is large for H, is left out.", "With the Fermi level at the valence-band top, the formation energy is 4.98 eV at a charge of −1. By these runs that charge is never stable.", "With the Fermi level less than 0.92 eV above the valence-band top, or less than 0.13 eV below the conduction-band bottom, its energy is below zero, so it would form until it had pushed the Fermi level back.", "Only the nearest neighbours are listed, so longer bonds may be left out. HSE06 often makes so wide a gap too narrow, by a few tenths of an eV or, in the widest, by over 2 eV, so levels may lie further from one edge or both than is given, and one just inside the true gap may be missed. The edges' error also passes into the formation energies of charged states, and of those with a shallow or localised carrier."], "on_the_method": {"known_error": "This sort of defect wasn't checked systematically, but donors' levels deeper than 0.1 eV were 0.4 eV from measured ones on average, and anion vacancies' 0.6 eV; formation energies were 0.5 eV off for Schottky and Frenkel pairs, nearly all in halides, and a like calculation of neutral oxygen vacancies was 0.8 eV off."}}, "run_times": {"this_property": ["Our DFT code, r²SCAN single point (18 atoms, 3×3×3 k-mesh): 7 s on 4 vCPUs (Intel Xeon).", "Our DFT code, HSE06 single point with band energies (18 atoms, 16 k-points, bands at 1 k-point): 44 s on 16 vCPUs (Intel Xeon).", "Our DFT code, r²SCAN single point with band energies (18 atoms, 75 k-points, bands at 4 k-points): 11 s on 4 vCPUs (Intel Xeon).", "Our DFT code, r²SCAN DFPT Γ-point phonons, permittivity and Born charges with their ground state (18 atoms, 3×3×3 k-mesh, further k-points of its own for the field's response): 42 s on 16 vCPUs (Intel Xeon).", "pydefect, finite-size charge corrections, 39 runs: 1 to 8 s each on 4 vCPUs, summing to 99 s.", "Its runs, timed or not, include those on the perfect crystal, and any on an element, but not those behind its hull of competing phases."]}}